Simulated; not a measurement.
{"formula": "CaNiRuB2", "space_group": "I-4m2", "property": "optical response and colour of a metal", "method": {"name": "r²SCAN", "program": "dft", "known_error": "In our tests on 21 metals, its reflectance near 633 nm missed the measured one by 4 percentage points in the median, but by 19 to 28 in copper, TiN and AuAl₂, and in an earlier test by 38 in VN."}, "notes": ["The spectrum is that of independent particles, without local fields or spin–orbit coupling. The free electrons' damping isn't calculated, but taken as 0.1 eV. The transitions between bands are smeared by 0.1 eV, and their lifetimes, which would smooth peaks and dips, are left out.", "A reflectance is a flat surface's at normal incidence, and the colour is that of its mirror reflection in daylight. They and ε are means over polarisations. The film is free-standing and has that mean ε, and the sunlight is AM1.5G. The sphere is far smaller than the wavelength, and a value for a range is a mean over photon energy. The dip is the lowest clear local minimum from 390 to 750 nm, and its place is only rough.", "The lowest plasmon is taken as the first energy at which ε₁ rises through zero with an ε₂ under 2, or under 5 if that zero is sharp. The strongest peak of energy loss can lie far higher."], "structure": {"cell": {"a": 3.706, "c": 9.982}, "sites": [["Ca", "2a", 0, 0, 0], ["Ni", "2c", 0, 0.5, 0.25], ["Ru", "2d", 0, 0.5, 0.75], ["B", "4e", 0, 0, 0.3361]], "relaxed_in": "r²SCAN", "starting_structure": "a calculated one from the Alexandria database"}, "values": {"unscreened_plasma_energy_of_free_electrons_eV": 2.03, "least_unscreened_plasma_energy_over_polarisations_eV": 0.71, "polarisation_of_plasmon_and_onset": "across c", "lowest_plasmon_eV": 7.02, "interband_onset_eV": null, "reflectance_percent": {"450 nm": 37, "550 nm": 44, "633 nm": 46, "650 nm": 46}, "permittivity_at_633_nm": {"ε1": 0.75, "ε2": 15}, "dip_in_reflectance": {"wavelength_nm": 400, "reflectance_percent": 35}, "interband_ε2": {"0.5 eV": 18, "0.75 eV": 32, "1 eV": 43, "1.25 eV": 26, "1.5 eV": 24, "2 eV": 14, "3 eV": 9.3, "5 eV": 5.7}, "colour_CIELAB": {"L*": 72, "a*": -1, "b*": 8, "C*": 8}, "sunlight_absorbed_by_an_opaque_piece_percent": 50, "daylight_through_a_10_nm_film_percent": 34, "width_of_hyperbolic_range_eV": 0.0, "absorption_of_a_small_sphere_in_water_um2_per_um3": {"400 to 700 nm": 18, "700 to 1350 nm": 6.3}, "mean_interband_ε2_from_800_to_2500_nm": 30}, "ground_state": {"method": "r²SCAN", "program": "dft", "energy_above_hull_meV_per_atom": 0, "magnetic_order": "none"}, "notes_on_the_results": {"notes": ["The free electrons' plasma energy is 2.03 eV (2.4 across c and 0.7 along c). The plasmon is given for light polarised across c, where the crystal conducts best. That polarisation's ε₁ first rises through zero at 0.37 eV, but with an ε₂ of 27 that is too damped to count as a plasmon. The lowest zero that is sharp, or has little loss, is the plasmon at 7.02 eV. By axis, the lowest plasmons are: 7.02 eV (a zero at 0.37 eV is too damped) across c and none under 8 eV (a zero at 1.59 eV is too damped) along c.", "Up to 8 eV, the mean ε₂ of the transitions between bands has a local peak of 43 at 1.0 eV. For light polarised across c, the ε₂ of the transitions between bands is already over 1 at 0.3 eV, the lowest energy that is looked at, so no onset is given. A clear window, in which it stays under 1 just above the plasmon, is looked for only where the plasmon lies under 5 eV.", "At 633 nm, by axis, ε is −1.6 + 19i across c and 5.5 + 6.7i along c. Depending on the polarisation, it reflects 54% across c and 29% along c, a contrast of 25 points.", "The absorption of a small sphere of it in water has no strong, clear peak between 0.5 and 5 eV, but rises to 59 μm² per μm³ by 5 eV. The sphere's plasmon needs ε₁ near −3.5 and a small ε₂.", "From 3.44 eV to 5.10 eV, ε₁ is negative for one polarisation and positive for another, and that is the widest of several such stretches. But to count as hyperbolic it has to be larger in size than ε₂ in both, and no such range is 0.05 eV wide. Within that stretch it comes nearest at 4.20 eV, where ε is −2.3 + 7.6i across c and 4.6 + 6.3i along c."]}, "run_times": {"this_property": ["r²SCAN single point with independent-particle optics (5 atoms, 864 k-points, 37 empty bands, k·p interpolation between the k-points): 3.0 min on 4 vCPUs (AMD EPYC 9R45)."]}}